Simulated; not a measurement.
{"formula": "BiRuO4", "space_group": "Pc", "property": "phonon spectrum", "method": {"name": "harmonic phonons by finite displacements in r²SCAN", "program": "The DFT code for the forces and phonopy 4.13 for the dynamical matrices, with our own scripts for the force constants, their interpolation and the sums", "known_error": "In our tests of r²SCAN on magnetic insulators, mostly with a U, the highest optical frequency at Γ, without any longitudinal shift, was typically 1% from the measured one and at worst 35% (17 crystals), and the entropy, which lacks the spins' part, up to 22% too low (4). Those tests had phonopy's usual interpolation, and not this one, which hasn't been tested against measurement. It's least sure for the softest sound waves, which it can make too stiff or too soft, and so for the displacements, above all in layers, chains or molecules."}, "notes": ["The force constants are from frozen waves at 8 distinct wavevectors, on a superlattice that is at least 10 Å across.", "The LO–TO splitting is from Born charges and ε∞ found by perturbation theory with PBEsol+U, on the crystal as relaxed in PBEsol+U, with a U of 3.5 eV on Ru, so the longitudinal modes and the highest frequency are less sure than the rest.", "The optical frequencies at Γ are without the shift of the longitudinal modes.", "The sums over the modes are given whether or not the crystal survives to each temperature, and leave out anharmonicity, thermal expansion and the spins' part.", "An instability between the calculated wavevectors could be missed, as could a weak one to a uniform strain.", "The Debye temperature is that of a Debye spectrum with the same mean frequency, and can lie far from the usual one, which rests on the sound waves.", "Wavevectors q are in the reciprocal axes of the conventional cell.", "The vibrations are calculated without spin–orbit coupling, which can shift them with such heavy atoms.", "The remaining notes are on the crystal's structure and ground state.", "The magnetic orders were compared without spin–orbit coupling, which is strong on Ru, and can change which is lowest.", "r²SCAN can choose the wrong magnetic order, or give one to a crystal that really has none."], "caution": "The crystal's structure or ground state is in some doubt; see the notes after the results.", "values": {"has_imaginary_modes": false, "highest_frequency_cm-1": 711, "optical_frequencies_at_gamma_cm-1": [65, 79, 98, 105, 118, 119, 167, 182, 202, 215, 227, 235, 284, 290, 301, 316, 330, 349, 360, 372, 380, 403, 411, 431, 447, 479, 481, 506, 541, 615, 615, 663, 708], "highest_longitudinal_frequency_at_gamma_cm-1": 709, "frequencies_at_zone_boundary_cm-1": {"q = (0, 1/2, 0)": [26, 56, 72, 85, 88, 108, 121, 145, 154, 169, 182, 210, 227, 236, 254, 267, 293, 293, 306, 333, 341, 374, 374, 383, 387, 415, 439, 439, 506, 509, 564, 599, 607, 641, 670, 696], "q = (1/2, 0, 0)": [27, 44, 77, 78, 92, 105, 125, 126, 143, 162, 196, 198, 218, 240, 244, 285, 295, 298, 303, 340, 347, 372, 376, 385, 398, 415, 440, 472, 490, 516, 570, 586, 597, 614, 686, 706], "q = (0, 1/2, 1/2)": [42, 42, 69, 69, 123, 123, 146, 146, 160, 160, 203, 203, 232, 232, 252, 252, 278, 278, 318, 318, 370, 370, 382, 382, 426, 426, 444, 444, 492, 492, 568, 568, 625, 625, 685, 685], "q = (1/2, 1/2, 1/2)": [42, 42, 70, 70, 95, 95, 134, 134, 163, 163, 178, 178, 218, 218, 258, 258, 284, 284, 341, 341, 344, 344, 385, 385, 431, 431, 451, 451, 472, 472, 530, 530, 622, 622, 694, 694], "q = (1/2, 0, 1/2)": [54, 54, 80, 80, 103, 103, 143, 143, 163, 163, 195, 195, 204, 204, 286, 286, 307, 307, 325, 325, 359, 359, 380, 380, 390, 390, 444, 444, 509, 509, 577, 577, 620, 620, 690, 690], "q = (1/2, 1/2, 0)": [56, 59, 76, 86, 95, 108, 114, 138, 150, 181, 197, 208, 218, 225, 262, 266, 280, 288, 302, 342, 370, 370, 380, 405, 419, 424, 435, 442, 497, 499, 525, 561, 600, 641, 684, 701], "q = (0, 0, 1/2)": [61, 61, 82, 82, 105, 105, 125, 125, 167, 167, 190, 190, 236, 236, 267, 267, 290, 290, 338, 338, 362, 362, 376, 376, 416, 416, 440, 440, 499, 499, 543, 543, 630, 630, 686, 686]}, "dispersion_cm-1": {"(ζ, 0, 0)": {"ζ = 0": [0, 0, 0, 65, 79, 98, 105, 119, 130, 177, 182, 203, 227, 235, 239, 284, 290, 301, 317, 330, 349, 365, 372, 380, 405, 411, 433, 447, 481, 502, 541, 563, 615, 616, 668, 708], "ζ = 1/4*": [19, 33, 70, 72, 82, 103, 105, 125, 135, 167, 189, 207, 223, 241, 242, 289, 291, 301, 313, 338, 339, 370, 373, 383, 400, 412, 437, 460, 485, 509, 551, 575, 609, 614, 676, 708], "ζ = 1/2": [27, 44, 77, 78, 92, 105, 125, 126, 143, 162, 196, 198, 218, 240, 244, 285, 295, 298, 303, 340, 347, 372, 376, 385, 398, 415, 440, 472, 490, 516, 570, 586, 597, 614, 686, 706]}, "(0, ζ, 0)": {"ζ = 0": [0, 0, 0, 66, 79, 98, 105, 118, 126, 167, 188, 202, 215, 233, 245, 288, 290, 316, 320, 345, 349, 360, 378, 395, 403, 414, 431, 462, 479, 506, 526, 545, 615, 644, 663, 709], "ζ = 1/4*": [23, 52, 64, 76, 94, 98, 111, 117, 142, 170, 181, 204, 227, 236, 247, 280, 289, 304, 318, 332, 354, 368, 375, 390, 394, 413, 441, 449, 491, 506, 548, 570, 610, 638, 669, 704], "ζ = 1/2": [26, 56, 72, 85, 88, 108, 121, 145, 154, 169, 182, 210, 227, 236, 254, 267, 293, 293, 306, 333, 341, 374, 374, 383, 387, 415, 439, 439, 506, 509, 564, 599, 607, 641, 670, 696]}, "(0, 0, ζ)": {"ζ = 0": [0, 0, 0, 65, 87, 98, 105, 119, 119, 172, 182, 203, 227, 227, 235, 284, 298, 301, 330, 348, 354, 372, 380, 387, 408, 411, 434, 447, 481, 481, 537, 541, 615, 636, 663, 708], "ζ = 1/4*": [38, 51, 69, 77, 95, 107, 115, 124, 130, 166, 178, 210, 218, 242, 249, 285, 290, 305, 333, 340, 359, 364, 374, 392, 409, 411, 440, 444, 486, 492, 541, 542, 619, 637, 667, 704], "ζ = 1/2": [61, 61, 82, 82, 105, 105, 125, 125, 167, 167, 190, 190, 236, 236, 267, 267, 290, 290, 338, 338, 362, 362, 376, 376, 416, 416, 440, 440, 499, 499, 543, 543, 630, 630, 686, 686]}}, "density_of_states": {"bin_width_cm-1": 40, "percent_of_modes": [1, 8, 8, 7, 7, 7, 5, 8, 7, 9, 6, 5, 5, 3, 2, 5, 2, 4]}, "mean_frequency_cm-1": 321, "mean_frequency_by_element_cm-1": {"Bi": 95, "Ru": 252, "O": 395}, "debye_temperature_of_the_mean_frequency_K": 616, "widest_gap_cm-1": 19, "branch_groups": [{"branches": 30, "range_cm-1": [0, 516], "kinetic_energy_percent": {"O": 61, "Bi": 20, "Ru": 19}}, {"branches": 4, "range_cm-1": [525, 644], "kinetic_energy_percent": {"O": 94}}, {"branches": 2, "range_cm-1": [663, 711], "kinetic_energy_percent": {"O": 97}}], "zero_point_energy_meV_per_atom": 59.8, "vibrational_free_energy_meV_per_atom": {"50 K": 59, "100 K": 57, "200 K": 46, "298 K": 26, "600 K": -70, "1000 K": -254}, "vibrational_entropy_J_per_K_mol_atoms": {"50 K": 2.3, "100 K": 6.6, "200 K": 15.2, "298 K": 22.5, "600 K": 37.8, "1000 K": 50.0}, "isochoric_heat_capacity_J_per_K_mol_atoms": {"50 K": 4.0, "100 K": 8.9, "200 K": 16.2, "298 K": 19.9, "600 K": 23.4, "1000 K": 24.4}, "isochoric_specific_heat_at_298_K_J_per_g_K": 0.319, "mean_on_site_force_constant_N_per_m": {"Bi": 154, "Ru": 489, "O": 172}, "rms_displacement_along_one_axis_at_298_K_Å": {"Bi": 0.09, "Ru": 0.062, "O": 0.092}, "rms_displacement_along_one_axis_at_0_K_Å": {"Bi": 0.033, "Ru": 0.031, "O": 0.059}, "rms_displacement_by_axis_at_298_K_Å": {"Bi": {"a": 0.1, "b": 0.088, "c": 0.084}, "Ru": {"a": 0.066, "b": 0.065, "c": 0.057}, "O": {"a": 0.096, "b": 0.095, "c": 0.085}}}, "structure": {"cell": {"a": 5.62, "b": 5.041, "c": 5.48, "beta": 102.64}, "sites": [["Bi", "2a", 0, 0.2203, 0], ["Ru", "2a", 0.4459, 0.2597, 0.5354], ["O", "2a", 0.1081, 0.3727, 0.4154], ["O", "2a", 0.3057, 0.0336, 0.7803], ["O", "2a", 0.5471, 0.4771, 0.2892], ["O", "2a", 0.7439, 0.083, 0.6356]], "relaxed_in": "r²SCAN", "starting_structure": "a calculated one from the Alexandria database"}, "ground_state": {"method": "r²SCAN", "program": "dft", "energy_above_hull_meV_per_atom": 67, "magnetic_order": "antiferromagnetic"}, "notes_on_the_results": {"notes": ["For the interpolation, each force constant, apart from the dipoles' part, which is summed by Ewald's method, is shared among its pair's periodic images, with weights that fall as the seventh power of their distance, and the shares are then adjusted to meet Born and Huang's conditions of rotational invariance and zero stress. That leaves the modes at the superlattice's own wavevectors as they were calculated.", "The zone's boundary is listed only where a wave doubles the cell. The softest mode there has 76% of its kinetic energy on Bi, 12% on Ru and 12% on O. Bi moves furthest.", "The forces are those of its calculated antiferromagnetic order at 0 K.", "The dispersion's lines are in the reciprocal axes of the conventional cell, and run from Γ up to the wave that doubles the primitive cell. A point with * is interpolated, which is least sure for the lowest branches, and can make a real mode imaginary, or an imaginary one real. At ζ = 0 the longitudinal modes have their shift for that direction.", "The remaining notes are on the crystal's structure and ground state.", "The crystal's relaxation began in space group P2_1/c with 12 atoms in the primitive cell, and didn't keep that symmetry.", "The crystal lies 67 meV per atom above another structure of this formula, one from Alexandria in space group P2_1/c.", "The pattern of the opposed spins is in doubt, since the order that was lowest in rougher runs seems to lack a change of structure by which the ground state gained.", "Without a U, the gap in r²SCAN of a compound with moments on an open d shell can be several times too narrow."]}, "run_times": {"this_property": ["r²SCAN single point, 163 runs (spin-polarised): from 31 s (24 atoms, 160 k-points) to 6.2 min (48 atoms, 80 k-points) on 16 vCPUs, summing to 4.4 h.", "PBEsol+U single point (24 atoms, 30 k-points, spin-polarised): 16 s on 4 vCPUs (Intel Xeon).", "PBEsol+U single point, 2 runs (24 atoms, spin-polarised): 18 s (144 k-points) and 28 s (192 k-points) on 16 vCPUs (AMD EPYC).", "PBEsol+U relaxation (24 atoms, 75 k-points, spin-polarised, 8 steps): 30 s on 16 vCPUs (AMD EPYC).", "PBEsol+U single point with band energies, 3 runs (24 atoms, 144 k-points, spin-polarised): from 27 s (bands at 27 k-points) to 54 s (bands at 152 k-points) on 16 vCPUs (AMD EPYC), summing to 1.8 min.", "PBEsol+U DFPT permittivity and Born charges with their ground state (24 atoms, 144 k-points, further k-points of its own for the field's response, spin-polarised): 3.2 min on 16 vCPUs (AMD EPYC).", "phonopy, phonon spectrum and thermal properties from given force constants (12 atoms): 4 s on 4 vCPUs (AMD EPYC).", "phonopy, phonon spectrum and thermal properties from given force constants (12 atoms): 34 s on 1 vCPU (Intel Xeon).", "phonopy, phonon density of states from given force constants (12 atoms): 12 s on 1 vCPU (Intel Xeon).", "phonopy, phonon dispersion from given force constants (12 atoms): 1 s on 1 vCPU (Intel Xeon).", "Together these used 72 vCPU-hours."]}}